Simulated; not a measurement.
{"defect": "interstitial Cl", "place": "2.3 Å from the electrode's outer plane at interface 1", "stack": "monoclinic ZrO₂(010) between TiN(001) electrodes with 5.5 more O per nm²", "series": ["Interstitial Cl, in a stack of monoclinic ZrO₂(010) between TiN(001) electrodes with 5.5 more O per nm², by its depth", "Interstitials at interface 1, in a stack of monoclinic ZrO₂(010) between TiN(001) electrodes with 5.5 more O per nm², by the element", "Interstitial Cl at the interface, for monoclinic ZrO₂ between electrodes, by the electrode"], "model": "The clean cell has 300 atoms and an area of 108 Å², with sides of 10.7 and 10.8 Å. It repeats the electrode and the oxide with no vacuum, so it's a shorted capacitor with two interfaces, whose outer planes of metal are 22.0 Å apart. The electrode is 5 atomic planes of rock-salt TiN(001). It's strained by +3.3% and −2.3% in the plane, to fit the oxide, which has r²SCAN's lattice. The oxide has 6 O atoms beyond its formula for each interface. From interface 1 to 2, its planes of 8 cations have 14, 16, 16, 16, 16, 16, 16 and 14 O atoms before, between and after them. The learned potential PET-MAD annealed its faces from 2200 K, with springs that kept the electrode whole and the layers from mixing. r²SCAN took the lowest of 3 such stacks, tried 14 local disturbances on it (none of the last round lowered it by over 0.06 eV), and relaxed its atoms and period. It is one model, and a real interface has many structures.", "method": "Plane-wave PAW DFT, with waves that fade out about a cutoff of 510 eV and end at 561, a shifted 2×2×1 k-mesh and 0.2 eV of Gaussian smearing, extrapolated to none. The meta-GGA r²SCAN relaxed all the atoms. The screened hybrid HSE06, the meta-GGA LAK and the GGA PBEsol are single points on its structures. Each functional's last run had a search for lower electronic states, and a free spin unless a note says otherwise. A hybrid gives the oxide the widest gap of these, and is the least suited to the metal. The learned potential PET-MAD tried it in 14 voids of this region, and relaxed 29 more starts around the best. r²SCAN relaxed 3 of the resulting forms. Before r²SCAN's lowest form was chosen, another learned potential relaxed 64 distortions of the best so far, and r²SCAN relaxed 1 of the new forms that it gave. The lattice is the clean stack's. Every formation energy includes r²SCAN's step to a 4×4×1 mesh, which is −0.03 eV. The oxide's band edges are its bulk's in the same functional, lined up by the potential at its inner atoms. The cell is neutral, so any charge on the defect comes from the electrodes, whose Fermi level sets it. Every value is for this cell's 9.2 × 10¹³ defects per cm², with no correction to a lone defect. Inside the oxide that density favours smaller charges, lowers a positive defect's levels and raises a negative one's. No value has vibrations or temperature.", "known_errors": "Against 10 measured barriers for electrons, in stacks with stoichiometric interfaces, HSE06 was 1.34 eV off on average (42% of their size), mostly too low. That failed our check, as it did no better between like cases than predicting no change. Against 8 measured barriers for electrons, in stacks with oxidised interfaces, HSE06 was 0.80 eV off on average (25% of their size), mostly too low. That failed our check, as it did no better between like cases than predicting no change. A defect's shift of the barrier had the measured sign in 9 of 9 cases in HSE06, as a median over sites, though 7 of those medians were under 0.1 eV. No formation energy or size of a shift was checked. Where this model's barriers differ from a real gate's, a defect inside the oxide can take another charge there, and its energy differs by about its charge times that. In r²SCAN, doubling the cell's area (at one k-point) lowered the formation energies of charged defects inside the oxide by 0.07 to 0.21 eV in HfO₂ (four cases, averaging 3.5% of their mean size) and by 0.4 to 0.5 eV in SiO₂ (three, 23%). It moved two in amorphous Al₂O₃ by −0.1 and +0.7 eV, the second of which had rebuilt the small cell's glass, and two at an interface by up to 0.06 eV. A harder search, from other random starts, agreed within 0.02 eV in 22 of 23 sampled cases, and lowered one O vacancy in a glass by 1.4 eV (23%). Both used only PET-MAD. Further starts from another learned potential lowered 5 of 50 cases by over 0.1 eV, by a median of 0.4 eV (19%) and up to 4.8, and the method says whether this case had those. No search annealed, so a lower form can still be missed, above all in a glass.", "conventions": "A formation energy exchanges atoms with Cl₂ molecules. Edges and peaks count from the Fermi level, and the near atoms' places from the defect, with z rising through the oxide from interface 1 to 2. The barrier runs from the Fermi level to the oxide's conduction edge. The bands' shift fades towards a far electrode because the two are shorted. The barrier's shift follows that of the bands back to the nearer interface, and a positive one raises the electrode's effective work function. A peak is one in the density of Kohn–Sham states on the oxide's atoms near the defect, between −5 and +2.8 eV, and isn't a charge transition level. An orbital of both spins that lay wholly on those atoms would count as two states.", "formation_energy_eV": {"HSE06": 0.44, "LAK": 0.53, "r²SCAN": 0.24, "PBEsol": 0.1}, "electron_barrier_of_the_clean_interface_eV": {"HSE06": 1.68, "LAK": 1.42, "r²SCAN": 1.39, "PBEsol": 1.18}, "shift_of_that_barrier_eV": {"HSE06": 0.07, "LAK": 0.06, "r²SCAN": 0.06, "PBEsol": 0.06}, "agreement_of_the_functionals": {"formation_energy": "the same sign in all, with a spread of 0.43 eV, or 131% of its mean size", "shift_of_the_barrier": "the same sign in all, with a spread of 0.01 eV, or 16% of its mean size"}, "relaxed_structure": {"r²SCAN": {"bonds_angstrom": {"Cl301": {"Ti115": 2.47, "Zr134": 2.57, "Zr132": 2.74}}, "new_bonds_between_host_atoms_angstrom": {"Ti103–O121": 2.43, "Ti104–O126": 2.28, "Ti119–O128": 1.99}, "largest_move_of_a_host_atom_angstrom": {"within 5 Å": 0.89, "beyond": 0.14}, "near_atoms_angstrom": {"Cl301": [0.0, 0.0, 0.0], "O128": [-0.81, 2.18, -0.6], "Ti115": [-0.16, 1.01, -2.25], "Zr134": [1.24, -1.95, 1.12], "O148": [0.21, -0.75, 2.45], "Zr132": [-2.38, 1.24, 0.55], "O121": [2.38, -1.35, -0.51], "N98": [-0.48, -1.28, -2.52], "O122": [-2.85, -0.67, -0.44], "O140": [-1.05, 2.05, 1.97], "O126": [0.36, -2.98, -0.54], "N97": [1.79, 0.51, -2.53], "Ti104": [1.56, -1.8, -2.08], "Zr136": [0.42, 3.16, 0.99], "O144": [-2.62, -0.36, 2.08], "O152": [1.68, 1.98, 2.23], "O143": [2.72, -0.57, 2.15]}}}, "other_minima_without_the_electronic_search": {"r²SCAN": [{"eV_higher": 0.74, "bonded_to": "two Zr and one Ti"}]}, "electrons": {"HSE06": {"oxide_edges_nearest_the_defect_in_the_clean_stack_eV": {"valence": -3.53, "conduction": 1.68}, "those_edges_as_the_layer_of_defects_shifts_them_eV": {"valence": -3.47, "conduction": 1.74}, "peaks_that_it_adds_in_that_gap": [{"eV": -3.23, "state": "filled", "states_on_the_near_atoms": 2.0, "mostly_on": ["Cl301", "O121", "O128"]}], "bader_electrons_gained_by_the_electrode": -0.54, "bader_charges": {"Cl301": -0.66, "Ti115": 2.1, "Zr134": 2.68, "Zr132": 2.69}, "their_changes_from_the_clean_stack": {"Ti115": -0.02, "Zr134": 0.0, "Zr132": -0.02}, "spin_on_the_near_atoms_muB": 0.0, "shift_of_the_oxide's_bands_eV_by_distance_from_that_interface": {"5 Å": 0.06, "8 Å": 0.05, "11 Å": 0.06, "15 Å": 0.05, "18 Å": 0.04}}, "LAK": {"oxide_edges_nearest_the_defect_in_the_clean_stack_eV": {"valence": -2.86, "conduction": 1.42}, "those_edges_as_the_layer_of_defects_shifts_them_eV": {"valence": -2.81, "conduction": 1.48}, "peaks_that_it_adds_in_that_gap": [{"eV": -2.64, "state": "filled", "states_on_the_near_atoms": 2.1, "mostly_on": ["Cl301", "O121", "O128", "O148"]}], "bader_electrons_gained_by_the_electrode": -0.53, "bader_charges": {"Cl301": -0.68, "Ti115": 2.09, "Zr134": 2.68, "Zr132": 2.67}, "their_changes_from_the_clean_stack": {"Ti115": -0.03, "Zr134": 0.0, "Zr132": -0.02}, "spin_on_the_near_atoms_muB": 0.0, "shift_of_the_oxide's_bands_eV_by_distance_from_that_interface": {"5 Å": 0.06, "8 Å": 0.05, "11 Å": 0.06, "15 Å": 0.05, "18 Å": 0.04}}, "r²SCAN": {"oxide_edges_nearest_the_defect_in_the_clean_stack_eV": {"valence": -2.76, "conduction": 1.4}, "those_edges_as_the_layer_of_defects_shifts_them_eV": {"valence": -2.7, "conduction": 1.45}, "peaks_that_it_adds_in_that_gap": [{"eV": -2.53, "state": "filled", "states_on_the_near_atoms": 2.2, "mostly_on": ["Cl301", "O121", "O128", "O148"]}], "bader_electrons_gained_by_the_electrode": -0.52, "bader_charges": {"Cl301": -0.66, "Ti115": 2.03, "Zr134": 2.64, "Zr132": 2.64}, "their_changes_from_the_clean_stack": {"Ti115": -0.03, "Zr134": 0.0, "Zr132": -0.02}, "spin_on_the_near_atoms_muB": 0.0, "shift_of_the_oxide's_bands_eV_by_distance_from_that_interface": {"5 Å": 0.06, "8 Å": 0.05, "11 Å": 0.06, "15 Å": 0.05, "18 Å": 0.04}}, "PBEsol": {"oxide_edges_nearest_the_defect_in_the_clean_stack_eV": {"valence": -2.41, "conduction": 1.18}, "those_edges_as_the_layer_of_defects_shifts_them_eV": {"valence": -2.36, "conduction": 1.24}, "peaks_that_it_adds_in_that_gap": [{"eV": -2.22, "state": "filled", "states_on_the_near_atoms": 2.2, "mostly_on": ["Cl301", "O128", "O121"]}], "bader_electrons_gained_by_the_electrode": -0.5, "bader_charges": {"Cl301": -0.61, "Ti115": 1.92, "Zr134": 2.52, "Zr132": 2.52}, "their_changes_from_the_clean_stack": {"Ti115": -0.03, "Zr134": -0.01, "Zr132": -0.02}, "spin_on_the_near_atoms_muB": 0.0, "shift_of_the_oxide's_bands_eV_by_distance_from_that_interface": {"5 Å": 0.06, "8 Å": 0.04, "11 Å": 0.05, "15 Å": 0.05, "18 Å": 0.03}}}, "run_times": ["survey of an interstitial's places with the learned potential PET-MAD (301 atoms): 366 s on 16 vCPUs (AMD EPYC).", "search of the defect's forms with the learned potential PET-MAD (301 atoms): 365 s on 16 vCPUs (Intel Xeon).", "relaxation with r²SCAN, 5 runs (300 to 301 atoms): 106 to 908 s each on 16 vCPUs (AMD EPYC, AMD EPYC 9755, Intel Xeon, Intel Xeon 6975P-C).", "single point with r²SCAN, 4 runs (300 to 301 atoms): 220 to 970 s each on 32 vCPUs (AMD EPYC, AMD EPYC 9755, Intel Xeon).", "relaxations with a learned potential, and not DFT (301 atoms): 16 s on one shared H100.", "single point with HSE06 (300 atoms): 459 s on one H200.", "run in the DFT code that needed a larger machine (301 atoms): 4,347 s on 60 vCPUs (AMD EPYC).", "single point with HSE06 (301 atoms): 335 s on one H100.", "single point with LAK, 2 runs (300 to 301 atoms): 577 to 853 s each on 32 vCPUs (AMD EPYC, Intel Xeon).", "single point with PBEsol, 2 runs (300 to 301 atoms): 418 to 707 s each on 32 vCPUs (AMD EPYC, Intel Xeon)."]}